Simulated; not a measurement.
{"formula": "LiTaAs2O6", "space_group": "C2", "property": "refractive index and optical absorption", "method": {"name": "r²SCAN by independent particles, moved to HSE06's gap, without excitons, local fields, phonons or spin–orbit coupling", "program": "dft", "known_error": "In our tests on 54 crystals with direct gaps over 1.2 eV, it missed the refractive index measured below the gap by 3% on average, while Abbe numbers were about a quarter too high, and absorption near the edge was often only half the measured."}, "notes": ["The onsets share the error of HSE06's gap. In our tests on 35 oxides of early transition metals to which it gave over 4 eV, HSE06's gap was always wider than the measured one, mostly an edge of absorption, by 1.0 eV on average.", "Coordinates of k are in the reciprocal axes of the conventional cell.", "The remaining notes are on the crystal's structure and ground state.", "In a wide-gap oxide of Ti, V, Nb, Ta, Mo or W, the gap in r²SCAN is typically 0 to 15% below the measured edge of absorption, by our tests."], "caution": "Some of these results are doubtful; see the notes after them.", "structure": {"cell": {"a": 9.281, "b": 6.257, "c": 6.009, "beta": 127.89}, "sites": [["Li", "2a", 0, 0, 0], ["Ta", "2b", 0, 0.4158, 0.5], ["As", "4c", 0.2506, 0.0644, 0.6915], ["O", "4c", 0.0639, 0.6108, 0.3298], ["O", "4c", 0.066, 0.1506, 0.3469], ["O", "4c", 0.2472, 0.8345, 0.1889]], "relaxed_in": "r²SCAN", "starting_structure": "a calculated one from the Alexandria database"}, "values": {"refractive_index_at_long_wavelengths": 1.95, "electronic_permittivity": 3.82, "refractive_index_at_589_nm": 2.0, "refractive_index_at_589_nm_by_polarisation": {"nearly perpendicular to the ab plane": 1.93, "along b": 1.95, "at 8° from a": 2.12}, "birefringence_at_long_wavelengths": 0.168, "birefringence_at_589_nm": 0.187, "abbe_number": 30, "onset_of_direct_absorption_at_1_per_μm_eV": 5.2, "onset_above_band_gap_eV": 0.08, "onset_of_direct_absorption_at_10_per_μm_eV": 5.26, "direct_absorption_at_589_nm_per_μm": 0, "efficiency_of_an_ideal_solar_cell_0.5_μm_thick_by_direct_absorption_percent": 0.0}, "ground_state": {"method": "r²SCAN", "program": "dft", "energy_above_hull_meV_per_atom": 75, "magnetic_order": "none"}, "notes_on_the_results": {"notes": ["Every transition is moved up by 0.92 eV, which makes the least direct gap 5.16 eV, as in HSE06. The band gap in HSE06 is 5.12 eV, and without phonons nothing is absorbed between the two.", "The transition across r²SCAN's least direct gap, at the zone-boundary point k = (0, 0, 0.5), is weak: its Kane energy 2|p|²/m is 0.07 eV, as a mean over polarisations. The first transition at that point whose mean Kane energy is 1 eV or more lies 0.72 eV higher.", "The polarisations' onsets lie close together: their spread, from where one reaches 1 per μm to where all do, is 0.02 eV.", "Up to 12 eV, the mean ε₂, smoothed by 0.1 eV, has 5 peaks, of which the lowest in energy and the most prominent are 3.9 at 5.5 eV, 5.6 at 7.7 eV, 4.2 at 9.5 eV and 4.1 at 10.5 eV.", "Spin–orbit coupling, which is left out, narrows the least direct gap by 0.06 eV, and may move the onsets by as much."]}, "run_times": {"this_property": ["HSE06 single point with band energies (10 atoms, 36 k-points, bands at 7 k-points): 18 s on 16 vCPUs (Intel Xeon).", "r²SCAN single point with independent-particle optics (10 atoms, 5×5×5 k-mesh, 77 bands, k·p interpolation between the k-points): 69 s on 4 vCPUs (Intel Xeon).", "r²SCAN single point with independent-particle optics (10 atoms, 5×5×5 k-mesh, 1 k-point for the optics, 23 empty bands): 30 s on 4 vCPUs (Intel Xeon).", "Together these used 11 vCPU-minutes."]}}